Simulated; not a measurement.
{"formula": "Na2PbI4", "space_group": "Cmmm", "property": "band gap", "method": {"name": "HSE06, without phonons or spin–orbit coupling, but for the values that name the coupling", "program": "dft", "known_error": "In our tests on ten halides of Tl or Pb, HSE06 without spin–orbit coupling missed the measured gap by 0.3 eV on average, either way."}, "notes": ["The change that spin–orbit coupling makes to the gap is from HSE06 made self-consistent with it.", "In our tests on five halides of Tl or Pb, HSE06's gap with the coupling was 0.4 to 1.0 eV narrower than the measured one.", "Coordinates of k are in the reciprocal axes of the conventional cell."], "values": {"band_gap_eV": 3.57, "gap_type": "indirect", "valence_top_at": "zone-boundary point k = (0, 0, 0.5)", "conduction_bottom_at": "zone-boundary point k = (0.5, 0.5, 0)", "least_direct_gap_eV": 3.74, "least_direct_gap_at": "zone-boundary point k = (0.5, 0.5, 0)", "band_gap_with_spin_orbit_eV": 2.92, "least_direct_gap_with_spin_orbit_eV": 3.04}, "structure": {"cell": {"a": 8.981, "b": 12.824, "c": 4.543}, "sites": [["Na", "4e", 0.25, 0.25, 0], ["Pb", "2c", 0.5, 0, 0.5], ["I", "4g", 0.2434, 0, 0], ["I", "4j", 0, 0.2481, 0.5]], "relaxed_in": "r²SCAN+rVV10", "starting_structure": "a calculated one from the Alexandria database"}, "ground_state": {"method": "r²SCAN+rVV10", "program": "dft", "energy_above_hull_meV_per_atom": 2, "band_gap_eV": 3.19, "band_gap_with_spin_orbit_eV": 2.55, "magnetic_order": "none"}, "run_times": {"this_property": ["HSE06 single point with band energies (7 atoms, 36 k-points, bands at 7 k-points): 23 s on 16 vCPUs (AMD EPYC).", "HSE06 single point (7 atoms, 16 k-points): 5 s on 16 vCPUs (AMD EPYC).", "HSE06+SOC single point (7 atoms, 16 k-points): 28 s on 16 vCPUs (AMD EPYC).", "Together these used 15 vCPU-minutes."]}}